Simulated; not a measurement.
{"subject": "A step of wet etching: the Si–O bond of Si(GeH₃)₃–OH, attacked in water by HF with H₃O⁺, with 3 further water molecules", "context": "The cluster is a free molecule that stands for one site of SiGe, with no lattice to hold it. The etchant is met in acidified HF. Clusters and etchants are crossed systematically, so this needn't be a workable etch, and one step's rate isn't a film's etch rate.", "cluster_smiles": "[GeH3][Si:1]([GeH3])([GeH3])[OH:2]", "etchant_smiles": "[FH:3].[OH3+]", "numbered_atoms": "1 is the centre, 2 leaves it, and 3 or an atom like it attacks. Protons on N, O, S and halogens are free to move, so the names are of the starting forms.", "total_charge": 1, "method": {"search": "A learned potential (OrbMol-v2), with a correction for the solvent that we fitted to DFT, searched at random for the complexes, intermediates and saddles, with protons passing directly or by way of the other molecules. It kept only paths on which the named etchant breaks the named bond, though a water may bind the centre too, and which leave the cluster's other bonds whole. So an attack by another of the molecules, on another bond or on a capping group may be faster. Most of that search ran on a quicker network that we taught to copy the potential, which then refined the lowest. All structures are closed shells, so no path by way of radicals, or of the solid's own electrons and holes, was searched.", "structures_and_vibrations": "B3LYP-D4 in PySCF, in a C-PCM continuum of water with SMD's radii (but at least 2 Å for metals), then converged the lowest candidates, followed each saddle downhill to both its ends by relaxations in short steps, and gave the vibrations, by differences of its forces. Its basis is def2-SVP on H to F, and def2-TZVP on heavier atoms without the main groups' f functions, with diffuse functions on N, chalcogens and halogens. Every structure, vibration and energy here is from DFT or beyond. ", "energies": "Final energies are single points by PySCF, in the def2-TZVPD basis with density fitting, in SMD's continuum of water at 25 °C, with SMD18's radii for Br and I and at least 2 Å for each metal. Elements past Kr have def2's scalar-relativistic core potentials, and there is no other relativity, no spin–orbit coupling and no counterpoise correction. The second continuum is C-PCM, with 1.2 times the van der Waals radii (1.32 Å for H, and at least 2.4 Å for metals) and no surface tensions. The values in a vacuum are on the same structures. There most ions with two or more negative charges don't bind their last electrons, which only the basis holds in. CCSD(T) is a composite estimate of its basis limit in a vacuum, with ωB97M-V's solvation energy added: Hartree–Fock in quadruple zeta, MP2's correlation extrapolated from triple and quadruple zeta (both by PySCF), and Psi4's DLPNO-CCSD(T) less its local MP2 in triple zeta, with its normal cut-offs, but for a tight one on pairs and looser ones on triples. The bases are jun-cc-pV(n+d)Z for H, B to F and Al to Cl, cc-pwCVnZ for the d block, and aug-cc-pwCVnZ less its highest diffuse shell for the heavier p block, with core potentials from Cu on. The d block's outer cores and the heavier p block's d shells are correlated, and other cores are frozen. On 14 small reactions of ours, the local approximation was 0.014 eV (0.6% of their mean size) from canonical CCSD(T) on average, and at most 0.04 eV (3%), and bound every complex a little too weakly.", "charges_and_bond_orders": "Charges, Wiberg's bond orders (both in intrinsic atomic orbitals) and frontier levels are ωB97M-V's in SMD. Atoms are numbered by their lines in that point's own structure, and angles are in degrees.", "free_energies": "A free energy adds to each method's energy the zero-point and thermal terms of a rigid rotor and harmonic oscillator, with Grimme's free-rotor entropy for soft modes, at 1 mol/L. Each state is the lowest arrangement that was found for it, with no symmetry number or entropy of conformers, so values are for one bond. Changes of conformer and of hydrogen bonds, the moves of protons away from an intermediate's centre or within the reactants' and products' complexes, and a metal's uptake of water are all taken to be fast.", "barriers_and_rates": "The barrier is the largest rise in free energy along the path, from the separate reactants, their complex, or any intermediate that is reached before that rise's top. B3LYP-D4, with estimated thermal terms, judges which minima off the path are so reached. But where such a minimum seemed deep enough to raise the barrier, and its way in lay within about 30 kJ/mol of that top, ωB97M-V at 25 °C settles it for all methods. Every method's barrier is along the path that is lowest by ωB97M-V, which needn't be its own lowest. Rates are Eyring's, with no tunnelling or recrossing. The continuum is that of pure water at 25 °C at every temperature, which is a rough stand-in for a hot or concentrated bath, and its own entropy is counted in the energy. Bringing molecules together costs a gas's entropy here, so a barrier from the separate reactants probably grows too fast with temperature, by roughly 15 kJ/mol in 100 K, and these rates give no reliable activation energy."}, "known_errors": "These calculations missed their check against measurements, in every method. On 31 measured rates of molecules in water, ωB97M-V's barriers are 13 kJ/mol (17%) off on average, which is over a hundredfold in rate. It orders 49 of 53 clearly different pairs of molecules' rates rightly, but its differences are about as far off as the measured ones are large. Against 19 etch rates of Si, Ge and their compounds, each taken as one site's barrier, it's 27 kJ/mol (30%) off, and orders only 16 of 21 clear pairs rightly, so it doesn't predict selectivities. Its 22 activation energies are 30 kJ/mol (51%) too low on average. No molecule tested an oxidation, fluoride's attack on Si, or any bond of Si or Ge but Si–O, and nothing tested HfO₂, ZrO₂, a low-k film or any III–V compound but AlN. For Si–O bonds, ωB97M-V's barriers are 13 kJ/mol (19%) too high on average for four methylsiloxanes with H₃O⁺ and OH⁻, but 30 (30%) too low against six etch rates of silica. In our own tests, three new searches in place of the one, with an earlier and less thorough way of following them up, moved 102 barriers by 4 kJ/mol (6%) on average, 13 of them by over 10, and by at most 26. Converging and vibrating the structures again in a triple-zeta basis on every atom moved 21 smaller cases' barriers by 1.2 kJ/mol (1.4%) on average, and by at most 4. The forces leave out the grid's response. Adding it, on a finer grid, moved 34 structures' free energies by 0.3 kJ/mol on average (0.4% of a typical barrier), and by at most 3.", "separate_reactants": {"about": "The zero of every level is the cluster alone at 1 mol/L, and the etchant together with its waters at 1 mol/L, each in the continuum. That leaves out the coming together of HF and H₃O⁺ from a dilute bath, whose free energy is +21 kJ/mol by ωB97M-V at 1 mol/L, from three waters round each.", "cluster": {"centre": "Si2", "centre's_charge": 0.64, "centre's_neighbours": [{"atoms": "Si2–O1", "group": "OH, which leaves", "length_ang": 1.68, "bond_order": 0.74, "charge": -0.9, "hydrogen_bonds_accepted": 0}, {"atoms": "Si2–Ge3", "group": "GeH₃", "length_ang": 2.399, "bond_order": 0.94, "charge": 0.19, "angle_from_the_leaving_atom": 111}, {"atoms": "Si2–Ge4", "group": "GeH₃", "length_ang": 2.391, "bond_order": 0.97, "charge": 0.22, "angle_from_the_leaving_atom": 105}, {"atoms": "Si2–Ge5", "group": "GeH₃", "length_ang": 2.399, "bond_order": 0.94, "charge": 0.19, "angle_from_the_leaving_atom": 111}], "highest_filled_eV": -9.041, "lowest_empty_eV": 0.87}, "etchant_with_its_waters": {"molecules": "HF + H₃O⁺ + 3 H₂O", "highest_filled_eV": -12.274, "imaginary_modes_counted_as_real_per_cm": ["30i"]}}, "mechanism": "associative: the centre takes a new group, and the bond breaks afterwards", "lowest_path_found": [{"point": "the reactants' complex", "molecules": "Ge₃SiH₁₀O + HF + H₃O⁺ + 3 H₂O", "free_energy_at_25_C_kJ_per_mol": {"ωB97M-V": 19.0, "PBE0-D3(BJ)": 13.8, "r²SCAN-D4": 20.2, "LC-ωPBE-D3(BJ)": 17.5, "ωB97M-V in C-PCM": 31.8}, "energy_without_thermal_terms_by_ωB97M-V_kJ_per_mol": -45.0, "centre": "Si2", "centre's_charge": 0.59, "centre's_neighbours": [{"atoms": "Si2–O5", "group": "OH, which leaves", "length_ang": 1.694, "bond_order": 0.71, "charge": -0.85, "hydrogen_bonds_accepted": 1}, {"atoms": "Si2–Ge1", "group": "GeH₃", "length_ang": 2.399, "bond_order": 0.95, "charge": 0.2, "angle_from_the_leaving_atom": 110}, {"atoms": "Si2–Ge3", "group": "GeH₃", "length_ang": 2.393, "bond_order": 0.97, "charge": 0.24, "angle_from_the_leaving_atom": 107}, {"atoms": "Si2–Ge4", "group": "GeH₃", "length_ang": 2.397, "bond_order": 0.96, "charge": 0.22, "angle_from_the_leaving_atom": 109}]}, {"point": "saddle 1", "what": "Between the two ends of its descents, Si2–F6 forms and H23 moves from F6 to O7.", "unstable_mode_per_cm": "185i", "that_mode_mostly_changes": ["F6–H23", "Si2–F6", "O7–H23"], "free_energy_at_25_C_kJ_per_mol": {"ωB97M-V": 37.1, "PBE0-D3(BJ)": 45.2, "r²SCAN-D4": 48.2, "LC-ωPBE-D3(BJ)": 38.0, "ωB97M-V in C-PCM": 50.9}, "energy_without_thermal_terms_by_ωB97M-V_kJ_per_mol": -18.0, "centre": "Si2", "centre's_charge": 0.54, "centre's_neighbours": [{"atoms": "Si2–O5", "group": "OH₂, which leaves", "length_ang": 1.842, "bond_order": 0.5, "charge": -0.72, "hydrogen_bonds_accepted": 0}, {"atoms": "Si2–Ge1", "group": "GeH₃", "length_ang": 2.388, "bond_order": 0.97, "charge": 0.26, "angle_from_the_leaving_atom": 98}, {"atoms": "Si2–Ge3", "group": "GeH₃", "length_ang": 2.394, "bond_order": 0.97, "charge": 0.24, "angle_from_the_leaving_atom": 97}, {"atoms": "Si2–Ge4", "group": "GeH₃", "length_ang": 2.389, "bond_order": 0.97, "charge": 0.27, "angle_from_the_leaving_atom": 97}, {"atoms": "Si2–F6", "group": "F", "length_ang": 2.29, "bond_order": 0.16, "charge": -0.59, "hydrogen_bonds_accepted": 1, "angle_from_the_leaving_atom": 176}], "other_changing_bonds": [{"atoms": "F6–H23", "length_ang": 1.171, "bond_order": 0.38}, {"atoms": "O7–H23", "length_ang": 1.176, "bond_order": 0.45}]}, {"point": "intermediate 1", "what": "an adduct", "molecules": "Ge₃SiH₁₁OF + H₃O⁺ + 3 H₂O", "free_energy_at_25_C_kJ_per_mol": {"ωB97M-V": 30.2, "PBE0-D3(BJ)": 42.6, "r²SCAN-D4": 45.7, "LC-ωPBE-D3(BJ)": 35.0, "ωB97M-V in C-PCM": 56.1}, "energy_without_thermal_terms_by_ωB97M-V_kJ_per_mol": -35.4, "centre": "Si2", "centre's_charge": 0.61, "centre's_neighbours": [{"atoms": "Si2–O5", "group": "OH₂, which leaves", "length_ang": 2.142, "bond_order": 0.29, "charge": -0.74, "hydrogen_bonds_accepted": 0}, {"atoms": "Si2–Ge1", "group": "GeH₃", "length_ang": 2.394, "bond_order": 0.96, "charge": 0.24, "angle_from_the_leaving_atom": 87}, {"atoms": "Si2–Ge3", "group": "GeH₃", "length_ang": 2.397, "bond_order": 0.96, "charge": 0.23, "angle_from_the_leaving_atom": 87}, {"atoms": "Si2–Ge4", "group": "GeH₃", "length_ang": 2.396, "bond_order": 0.96, "charge": 0.23, "angle_from_the_leaving_atom": 85}, {"atoms": "Si2–F6", "group": "F", "length_ang": 1.798, "bond_order": 0.4, "charge": -0.6, "hydrogen_bonds_accepted": 1, "angle_from_the_leaving_atom": 179}]}, {"point": "held point 1", "what": "No lower saddle was found for this part, in which Si2–O5 breaks. In its place this is the structure relaxed with Si2–O5 held apart, from which DFT falls to the bonded side when it's let go.", "force_left_on_that_bond_eV_per_ang": 0.13, "free_energy_at_25_C_kJ_per_mol": {"ωB97M-V": 39.6, "PBE0-D3(BJ)": 51.2, "r²SCAN-D4": 54.6, "LC-ωPBE-D3(BJ)": 45.1, "ωB97M-V in C-PCM": 68.0}, "energy_without_thermal_terms_by_ωB97M-V_kJ_per_mol": -18.9, "centre": "Si2", "centre's_charge": 0.61, "centre's_neighbours": [{"atoms": "Si2–O5", "group": "OH₂, which leaves", "length_ang": 3.366, "bond_order": 0, "charge": -0.84, "hydrogen_bonds_accepted": 0}, {"atoms": "Si2–Ge1", "group": "GeH₃", "length_ang": 2.399, "bond_order": 0.97, "charge": 0.25, "angle_from_the_leaving_atom": 70}, {"atoms": "Si2–Ge3", "group": "GeH₃", "length_ang": 2.4, "bond_order": 0.97, "charge": 0.23, "angle_from_the_leaving_atom": 79}, {"atoms": "Si2–Ge4", "group": "GeH₃", "length_ang": 2.401, "bond_order": 0.97, "charge": 0.23, "angle_from_the_leaving_atom": 78}, {"atoms": "Si2–F6", "group": "F", "length_ang": 1.686, "bond_order": 0.55, "charge": -0.57, "hydrogen_bonds_accepted": 1, "angle_from_the_leaving_atom": 175}]}, {"point": "the products' complex", "molecules": "Ge₃SiH₉F + H₃O⁺ + 4 H₂O", "free_energy_at_25_C_kJ_per_mol": {"ωB97M-V": 1.0, "PBE0-D3(BJ)": 10.0, "r²SCAN-D4": 11.6, "LC-ωPBE-D3(BJ)": 7.2, "ωB97M-V in C-PCM": 5.7}, "energy_without_thermal_terms_by_ωB97M-V_kJ_per_mol": -64.1, "centre": "Si2", "centre's_charge": 0.66, "centre's_neighbours": [{"atoms": "Si2–O5", "group": "OH₂, which leaves", "length_ang": 2.925, "bond_order": 0.05, "charge": -0.7, "hydrogen_bonds_accepted": 1}, {"atoms": "Si2–Ge1", "group": "GeH₃", "length_ang": 2.398, "bond_order": 0.96, "charge": 0.23}, {"atoms": "Si2–Ge3", "group": "GeH₃", "length_ang": 2.398, "bond_order": 0.96, "charge": 0.22}, {"atoms": "Si2–Ge4", "group": "GeH₃", "length_ang": 2.399, "bond_order": 0.96, "charge": 0.22}, {"atoms": "Si2–F6", "group": "F", "length_ang": 1.67, "bond_order": 0.56, "charge": -0.61, "hydrogen_bonds_accepted": 0}]}], "barrier": {"at_25_C_kJ_per_mol": {"ωB97M-V": 39.6, "PBE0-D3(BJ)": 51.2, "r²SCAN-D4": 54.6, "LC-ωPBE-D3(BJ)": 45.1, "ωB97M-V in C-PCM": 68.0}, "range_over_the_methods_kJ_per_mol": 28.4, "that_range_as_percent_of_ωB97M-V's_barrier": 72, "by_ωB97M-V_it_runs": "from the separate reactants to held point 1", "its_parts_by_ωB97M-V_kJ_per_mol": {"energy_in_a_vacuum": -2.0, "the_continuum": -16.9, "zero_point_energy": 9.5, "thermal_enthalpy": 7.1, "minus_T_times_entropy": 41.8}, "the_same_rise_by_the_structures'_B3LYP-D4_kJ_per_mol": 53.9}, "rates": [{"celsius": 25, "barrier_by_ωB97M-V_kJ_per_mol": 39.6, "log10_of_the_rate_per_second_with_1_mol_per_L_of_etchant_with_its_parts_together": {"ωB97M-V": 5.9, "PBE0-D3(BJ)": 3.8, "r²SCAN-D4": 3.2, "LC-ωPBE-D3(BJ)": 4.9, "ωB97M-V in C-PCM": 0.9}}, {"celsius": 80, "barrier_by_ωB97M-V_kJ_per_mol": 48.1, "log10_of_the_rate_per_second_with_1_mol_per_L_of_etchant_with_its_parts_together": {"ωB97M-V": 5.8, "PBE0-D3(BJ)": 4.0, "r²SCAN-D4": 3.5, "LC-ωPBE-D3(BJ)": 4.9, "ωB97M-V in C-PCM": 1.5}}], "net_reaction": {"about": "That bond's reaction with the neutral reagent, between separate molecules in the continuum with no explicit water, each at 1 mol/L but for water, which is pure. Against eight measured equilibria, ωB97M-V's net reactions are 28 kJ/mol (109%) too favourable for the four in which HF replaces a borate's OH, and 6 (47%) off on average for the rest. Against the NBS tables (Wagman et al., J. Phys. Chem. Ref. Data 11, Suppl. 2, 1982), ωB97M-V in SMD hydrates a lone HF 14 kJ/mol (43%) too weakly, and a water 4 kJ/mol (16%) too strongly, which by itself makes the side with HF too high.", "smiles": "F + O[Si]([GeH3])([GeH3])[GeH3] >> F[Si]([GeH3])([GeH3])[GeH3] + O", "free_energy_at_25_C_kJ_per_mol": {"ωB97M-V": -31.9, "PBE0-D3(BJ)": -29.2, "r²SCAN-D4": -32.4, "LC-ωPBE-D3(BJ)": -30.2, "CCSD(T)": -30.8, "ωB97M-V in C-PCM": -26.6}, "energy_without_thermal_terms_by_ωB97M-V_kJ_per_mol": -41.0}, "other_saddles_or_held_points": {"about": "These are the structures' own B3LYP-D4 energies, with no thermal terms, above the reactants' complex. None is on the paths above.", "list": [{"between": ["the reactants' complex", "the products' complex"], "is_a_saddle": true, "energy_kJ_per_mol": 44.5, "changing_bonds_ang": ["Si–O 1.85", "Si–F 2.37", "O–H 1.08", "F–H 1.13", "O–H 1.40", "O–H 1.22"]}]}, "starts_in_the_search": 9841, "doubts": ["Some of these results are doubtful; see the notes after them."], "series": ["Si–OH, with H or GeH₃ on the centre, in which what changes is the number of GeH₃ groups on the centre", "Si(GeH₃)₃–OH with each etchant"], "structures_ang": {"the separate cluster": ["O -1.601 1.310 -0.637", "Si -0.357 0.302 -0.127", "Ge -1.096 -1.977 -0.010", "Ge 0.245 1.088 2.049", "Ge 1.526 0.444 -1.608", "H -1.980 1.153 -1.516", "H -2.286 -2.132 0.962", "H -1.546 -2.491 -1.396", "H 0.051 -2.884 0.485", "H -0.954 1.015 3.019", "H 0.738 2.549 1.998", "H 1.381 0.213 2.617", "H 2.654 -0.492 -1.122", "H 1.140 0.020 -3.042", "H 2.087 1.881 -1.673"], "the reactants' complex": ["Ge 0.359 1.492 1.593", "Si -0.672 1.038 -0.526", "Ge -3.052 1.191 -0.327", "Ge 0.157 2.551 -2.189", "O -0.322 -0.547 -1.011", "F 1.899 -2.529 1.588", "O 2.145 -0.722 -2.076", "O -0.489 -2.490 0.651", "O -2.175 -1.757 2.427", "O 3.177 -0.906 0.420", "H 0.094 0.349 2.594", "H 1.890 1.660 1.454", "H -0.203 2.801 2.186", "H -3.449 2.653 -0.043", "H -3.588 0.322 0.832", "H -3.744 0.732 -1.627", "H -0.555 2.341 -3.542", "H 1.671 2.336 -2.402", "H -0.070 4.007 -1.735", "H 0.557 -0.674 -1.459", "H 2.470 -1.790 1.067", "H -0.457 -1.728 -0.038", "H 2.360 0.098 -2.552", "H 2.358 -1.445 -2.689", "H -1.166 -2.218 1.378", "H 0.427 -2.534 1.064", "H -2.881 -2.409 2.565", "H -2.627 -0.963 2.091", "H 3.043 -0.031 0.823", "H 2.843 -0.826 -0.513"], "saddle 1": ["Ge -1.609 0.533 -2.627", "Si -0.242 0.374 -0.676", "Ge 0.081 -1.816 0.234", "Ge -0.044 2.281 0.749", "O 1.396 0.525 -1.505", "F -2.319 0.327 0.286", "O -2.712 -0.373 2.491", "O 1.822 -1.219 -3.350", "O 3.421 0.768 0.068", "O -0.482 -0.579 3.833", "H -2.521 -0.705 -2.740", "H -2.502 1.788 -2.555", "H -0.745 0.620 -3.904", "H 0.717 -2.714 -0.852", "H -1.222 -2.479 0.718", "H 1.072 -1.762 1.420", "H -0.247 1.881 2.223", "H 1.347 2.938 0.612", "H -1.115 3.326 0.380", "H 2.218 0.608 -0.902", "H 0.174 -1.083 3.323", "H 1.599 -0.150 -2.247", "H -2.505 -0.036 1.384", "H -3.133 -1.249 2.483", "H 1.563 -2.082 -2.984", "H 1.198 -1.061 -4.078", "H 3.222 1.506 0.668", "H 3.510 -0.007 0.647", "H -0.102 0.312 3.904", "H -1.840 -0.472 2.999"], "intermediate 1": ["Ge 1.687 -0.470 -2.686", "Si 0.500 0.216 -0.723", "Ge 0.906 -0.907 1.356", "Ge -1.374 1.688 -0.961", "O -0.899 -1.343 -1.172", "F 1.663 1.540 -0.366", "O -0.754 2.274 2.763", "O 0.345 -3.710 -1.467", "O 1.352 3.027 1.672", "O -2.858 -1.498 0.678", "H 2.783 -1.501 -2.335", "H 0.758 -1.113 -3.736", "H 2.384 0.746 -3.333", "H 2.089 -0.272 2.121", "H -0.332 -0.838 2.281", "H 1.224 -2.402 1.136", "H -2.114 1.449 -2.295", "H -2.401 1.484 0.177", "H -0.921 3.164 -0.915", "H -0.481 -2.240 -1.283", "H -1.630 -1.448 -0.504", "H -1.498 2.369 2.143", "H -0.713 1.323 2.961", "H 2.095 2.894 2.289", "H 0.977 -3.760 -0.731", "H 0.902 -3.671 -2.262", "H 1.519 2.450 0.860", "H 0.455 2.692 2.143", "H -2.393 -1.523 1.530", "H -3.271 -0.619 0.658"], "held point 1": ["Ge -0.186 2.451 2.050", "Si 0.584 0.470 0.937", "Ge -1.004 -1.329 0.879", "Ge 1.655 0.870 -1.175", "O -1.890 1.888 -0.851", "F 1.831 -0.109 1.913", "O -4.026 1.048 0.790", "O -1.627 0.109 -3.030", "O 3.538 -1.979 1.052", "O 2.180 -2.984 -0.723", "H 0.066 3.701 1.188", "H 0.588 2.603 3.378", "H -1.688 2.351 2.368", "H -0.265 -2.658 1.147", "H -2.085 -1.152 1.965", "H -1.689 -1.414 -0.495", "H 1.159 2.177 -1.817", "H 1.388 -0.291 -2.158", "H 3.179 0.966 -0.949", "H -2.633 1.554 -0.306", "H 3.004 -1.252 1.458", "H -1.811 1.257 -1.597", "H -4.758 0.667 0.281", "H -3.724 0.322 1.358", "H -0.750 -0.302 -2.963", "H -1.601 0.595 -3.869", "H 4.341 -1.573 0.673", "H 2.937 -2.419 0.239", "H 1.324 -3.245 -0.339", "H 1.964 -2.322 -1.403"], "the products' complex": ["Ge -0.739 -3.325 0.344", "Si -1.532 -1.415 -0.871", "Ge 0.157 -0.292 -2.149", "Ge -3.067 -0.002 0.313", "O 0.155 -0.425 1.304", "F -2.506 -2.058 -2.066", "O 2.878 1.972 0.604", "O 2.845 -0.790 0.917", "O 0.365 2.109 1.088", "O -1.104 3.099 -0.795", "H -1.323 -4.615 -0.275", "H 0.799 -3.420 0.287", "H -1.167 -3.267 1.824", "H 1.336 0.218 -1.309", "H -0.464 0.912 -2.896", "H 0.700 -1.265 -3.220", "H -4.200 -0.872 0.903", "H -2.421 0.794 1.458", "H -3.711 0.993 -0.677", "H -0.139 -0.737 2.174", "H -0.839 4.006 -1.017", "H 2.985 0.993 0.661", "H 1.362 2.153 0.844", "H 3.131 2.207 -0.303", "H 3.050 -1.319 0.129", "H 3.393 -1.165 1.625", "H 0.174 1.102 1.190", "H 1.107 -0.680 1.227", "H -0.190 2.481 0.318", "H -1.037 2.606 -1.630"]}, "notes_on_the_results": {"doubts": ["The highest point of the climb is held point 1, and no saddle, so the barrier is only a rough one."]}, "run_times": ["search by a learned potential (OrbMol-v2) plus a model of solvation (30 atoms): 799 s on 32 vCPUs (Intel Xeon).", "convergence of saddles, with the descents to their ends, by B3LYP-D4 in C-PCM water, in PySCF, 3 runs (30 atoms): 1,146 to 1,885 s each on 16 vCPUs (AMD EPYC, Intel Xeon).", "relaxation of the lowest candidates by B3LYP-D4 in C-PCM water, in PySCF, 4 runs (30 atoms): 214 to 1,028 s each on 16 vCPUs (AMD EPYC, Intel Xeon).", "vibrations by B3LYP-D4 in C-PCM water, in PySCF, 5 runs (30 atoms): 773 to 1,530 s each on 32 vCPUs (AMD EPYC, Intel Xeon).", "def2-TZVPD single points in PySCF, in four functionals in SMD water, and in ωB97M-V also in C-PCM and a vacuum, 7 runs (30 atoms): 592 to 1,009 s each on 8 vCPUs (AMD EPYC, Intel Xeon).", "search by a learned potential (OrbMol-v2) plus a model of solvation, 3 runs (14 to 15 atoms): 23 to 392 s each on 16 vCPUs (AMD EPYC).", "relaxation of the lowest candidates by B3LYP-D4 in C-PCM water, in PySCF, 2 runs (14 to 15 atoms): 36 to 53 s each on 8 vCPUs (AMD EPYC).", "vibrations by B3LYP-D4 in C-PCM water, in PySCF, 2 runs (14 to 15 atoms): 183 to 199 s each on 16 vCPUs (AMD EPYC, Intel Xeon).", "relaxation of the lowest candidates by B3LYP-D4 in C-PCM water, in PySCF, 3 runs (2 to 15 atoms): 12 to 165 s each on 4 vCPUs (AMD EPYC, Intel Xeon).", "vibrations by B3LYP-D4 in C-PCM water, in PySCF, 3 runs (2 to 15 atoms): 7 to 311 s each on 4 vCPUs (AMD EPYC).", "search by a learned potential (OrbMol-v2) plus a model of solvation, 2 runs (2 to 3 atoms): 10 to 11 s each on 4 vCPUs (AMD EPYC).", "def2-TZVPD single points in PySCF, in four functionals in SMD water, and in ωB97M-V also in C-PCM and a vacuum, 5 runs (2 to 15 atoms): 11 to 213 s each on 4 vCPUs (AMD EPYC)."]}